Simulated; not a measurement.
{"formula": "Ag2ZnGeTe4", "space_group": "I-4", "property": "piezoelectric response", "method": {"name": "r²SCAN+rVV10, from the Berry phases and stresses of strained cells, the Born charges and the vibrations at Γ, at 0 K, with the response to a field in r²SCAN", "program": "dft", "known_error": "In our tests of r²SCAN on three crystals like wurtzite, d₃₃ was 2 to 20% from the measured one, and a soft crystal's coefficients, or those whose electrons' and atoms' parts largely cancel, can be much further off."}, "notes": ["The coefficients are the independent ones of one domain, in Voigt's notation, with x along a and y in the plane of a and b. e is for a held strain, and d for a free crystal.", "The values leave out spin–orbit coupling.", "The remaining notes are on the crystal's structure and ground state.", "The ground state's two gaps alone don't show whether spin–orbit coupling has inverted the bands.", "r²SCAN+rVV10 puts Cu's and Ag's filled d levels too high, so such a compound's gap is typically 0.6 to 1.1 eV too narrow, and can close.", "With spin–orbit coupling a gap in r²SCAN+rVV10 is usually too narrow, unless the bands are inverted, so it needn't be nearer the real one than the gap without."], "caution": "Some of these results are doubtful; see the notes after them.", "structure": {"cell": {"a": 6.32, "c": 12.007}, "sites": [["Ag", "2a", 0, 0, 0], ["Ag", "2c", 0, 0.5, 0.25], ["Zn", "2b", 0, 0, 0.5], ["Ge", "2d", 0, 0.5, 0.75], ["Te", "8g", 0.2305, 0.2535, 0.6242]], "relaxed_in": "r²SCAN+rVV10", "starting_structure": "a calculated one, made by putting other elements into a structure from the Materials Project or the Crystallography Open Database and relaxing it with the learned potential PET-OMat"}, "values": {"largest_longitudinal_e_C_per_m2": null, "largest_longitudinal_d_pC_per_N": null, "largest_shear_d_pC_per_N": null, "size_of_hydrostatic_d_pC_per_N": null, "largest_longitudinal_g_mV_m_per_N": null, "largest_thickness_coupling_k2_percent": null, "largest_shear_thickness_coupling_k2_percent": null, "largest_clamped_film_e31f_C_per_m2": null, "largest_harvesting_figure_GPa": null, "e_C_per_m2": null, "d_pC_per_N": null}, "ground_state": {"method": "r²SCAN+rVV10", "program": "dft", "energy_above_hull_meV_per_atom": 0, "magnetic_order": "none"}, "notes_on_the_results": {"notes": ["The numbers that follow are only as calculated, and are too unsure to count as results. The response to a field didn't converge with the k-points. The DFT code puts the error of ε∞ at 3.", "Piezoelectric stress coefficients, with x along a and y in the plane of a and b: e₁₄ = 0.10, e₁₅ = −0.01, e₃₁ = −0.02 and e₃₆ = −0.06 C/m². Strain coefficients, for a free crystal, as calculated but too unsure to count: d₁₄ = 4.5, d₁₅ = −0.5, d₃₁ = −1.1 and d₃₆ = −2.7 pC/N.", "Elastic constants, with the atoms free and no field: C₁₁ = 64.2, C₁₂ = 41.6, C₁₃ = 42.7, C₃₃ = 59.3, C₄₄ = 22.4, C₆₆ = 23.4 and C₁₆ = −0.3 GPa.", "The longitudinal e is largest in size along (x, y, z) = (0.48, 0.66, 0.58), at +0.06 C/m². Of that, −0.59 comes from the electrons with the atoms held, and +0.65 from the atoms' shifts.", "A plate's most nearly longitudinal thickness vibration has a coupling k² of under 0.1%, however the plate is cut. A shear thickness vibration's k² is up to 0.4%, with the normal along (x, y, z) = (0.67, 0.74, 0.00).", "In a film that its substrate holds in the plane, the transverse coefficient e₃₁,f, which is the charge on its faces for a stretch in the plane, is up to 0.12 C/m² in size, with the film's normal along (x, y, z) = (0.33, 0.60, 0.73). The harvesting figure e₃₁,f²/ε is up to 0.1 GPa, with the normal along (x, y, z) = (0.32, 0.61, 0.72), where the film's relative permittivity is 13.8.", "In size, the largest longitudinal d is 1.3 pC/N, along (x, y, z) = (0.43, 0.69, 0.58). The largest voltage coefficient g of a plate with electrodes on its faces, which is d over the free crystal's permittivity, both along its normal, is 10.9 mV m/N, along (x, y, z) = (0.43, 0.70, 0.57). The largest shear coefficient of any cut is 4.5 pC/N in size, with the field along (x, y, z) = (0.67, 0.74, 0.00), and the shear in a plane that contains the field. The crystal isn't polar, so an equal pressure on all sides gives no polarisation.", "The electrons' and the atoms' parts largely cancel, so e and the figures that follow from it are rough."]}, "run_times": {"this_property": ["r²SCAN+rVV10 finite-difference Γ-point phonons with their ground state (8 atoms, 147 k-points): 3.6 min on 16 vCPUs (AMD EPYC).", "r²SCAN DFPT permittivity and Born charges with their ground state (8 atoms, 147 k-points, 320-point k-mesh for the field's response in a reduced basis): 5.5 min on 16 vCPUs (Intel Xeon).", "r²SCAN DFPT permittivity and Born charges with their ground state (8 atoms, 800 k-points, 2,560-point k-mesh for the field's response in a reduced basis): 14 min on 32 vCPUs (AMD EPYC).", "r²SCAN+rVV10 single point with Berry-phase polarisation (8 atoms, 7×7×7 k-mesh): 77 s on 4 vCPUs (AMD EPYC).", "r²SCAN+rVV10 single point with Berry-phase polarisation, 4 runs (8 atoms, 7×7×7 k-mesh): 50 s to 4.3 min each on 16 vCPUs, summing to 8.7 min.", "Together these used 12 vCPU-hours."]}}